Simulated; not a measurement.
{"formula": "Ca2AgAu4Ge3", "space_group": "P-4m2", "property": "plasma frequency and Fermi velocity", "method": {"name": "r²SCAN", "program": "The DFT code and BoltzTraP2 26.3.1", "known_error": "In our tests on 28 metals, its plasma frequencies missed the measured ones by 13% in the median and were mostly too high, most of all in the magnets Fe and FeSn, at 1.7 and 2.6 times the measured."}, "notes": ["BoltzTraP2 interpolated the bands from 654 irreducible k-points. The sums over the Fermi surface are at 300 K, without spin–orbit coupling. The plasma frequency is Drude's, unscreened. All electrons are taken to have one mean free path λ, which isn't calculated. Correlations that make electrons heavier are left out."], "values": {"plasma_frequency_eV": 4.87, "rms_fermi_velocity_1e5_m_per_s": 7.28, "resistivity_times_mean_free_path_1e-16_ohm_m2": 15.6, "lowest_plasma_frequency_eV": 4.29, "highest_plasma_frequency_eV": 5.14, "resistivity_times_mean_free_path_along_best_axis_1e-16_ohm_m2": 13.7, "resistivity_times_mean_free_path_along_worst_axis_1e-16_ohm_m2": 21.5}, "structure": {"cell": {"a": 4.363, "c": 10.937}, "sites": [["Ca", "2g", 0, 0.5, 0.257], ["Ag", "1a", 0, 0, 0], ["Au", "1c", 0.5, 0.5, 0.5], ["Au", "1d", 0, 0, 0.5], ["Au", "2g", 0, 0.5, 0.8554], ["Ge", "1b", 0.5, 0.5, 0], ["Ge", "2g", 0, 0.5, 0.6311]], "relaxed_in": "r²SCAN", "starting_structure": "a calculated one from the Alexandria database"}, "ground_state": {"method": "r²SCAN", "program": "dft", "energy_above_hull_meV_per_atom": 68, "magnetic_order": "none"}, "notes_on_the_results": {"notes": ["The plasma frequency is 5.14 eV in the ab plane and 4.29 along c, with a root mean square of 4.87. On their own k-mesh, these sums have 0.36 states per eV and atom at the Fermi level.", "The resistivity times λ is 13.7 × 10⁻¹⁶ Ω m² in the ab plane and 21.5 along c, with a harmonic mean of 15.6."]}, "run_times": {"this_property": ["r²SCAN single point with band energies (10 atoms, 256 k-points, bands at 50 k-points): 37 s on 4 vCPUs (AMD EPYC).", "r²SCAN single point with band energies, 6 runs (10 atoms, 256 k-points): from 17 s (bands at 105 k-points) to 37 s (bands at 320 k-points) on 16 vCPUs (AMD EPYC), summing to 3.0 min.", "BoltzTraP2, band interpolation and Boltzmann transport, 4 runs (10 atoms, 7 bands): from 6 s (50 irreducible k-points) to 11 s (252 irreducible k-points) on 4 vCPUs (AMD EPYC), summing to 33 s.", "Together these used 52 vCPU-minutes."]}}